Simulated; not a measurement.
{"formula": "Nb5Ag", "space_group": "Cmmm", "property": "plasma frequency and Fermi velocity", "method": {"name": "r²SCAN", "program": "The DFT code and BoltzTraP2 26.3.1", "known_error": "In our tests on 28 metals, its plasma frequencies missed the measured ones by 13% in the median and were mostly too high, most of all in the magnets Fe and FeSn, at 1.7 and 2.6 times the measured."}, "notes": ["BoltzTraP2 interpolated the bands from 822 irreducible k-points. The sums over the Fermi surface are at 300 K, without spin–orbit coupling. The plasma frequency is Drude's, unscreened. All electrons are taken to have one mean free path λ, which isn't calculated. Correlations that make electrons heavier are left out."], "values": {"plasma_frequency_eV": 4.97, "rms_fermi_velocity_1e5_m_per_s": 4.38, "resistivity_times_mean_free_path_1e-16_ohm_m2": 9.31, "lowest_plasma_frequency_eV": 4.65, "highest_plasma_frequency_eV": 5.29, "resistivity_times_mean_free_path_along_best_axis_1e-16_ohm_m2": 8.28, "resistivity_times_mean_free_path_along_worst_axis_1e-16_ohm_m2": 10.7}, "structure": {"cell": {"a": 4.683, "b": 13.54, "c": 3.377}, "sites": [["Nb", "2a", 0, 0, 0], ["Nb", "4i", 0, 0.3266, 0], ["Nb", "4j", 0, 0.1627, 0.5], ["Ag", "2c", 0.5, 0, 0.5]], "relaxed_in": "r²SCAN", "starting_structure": "a calculated one from the Alexandria database"}, "ground_state": {"method": "r²SCAN", "program": "dft", "energy_above_hull_meV_per_atom": 125, "magnetic_order": "none"}, "notes_on_the_results": {"notes": ["The plasma frequency is 5.29 eV along c, 4.96 along a and 4.65 along b, with a root mean square of 4.97. On their own k-mesh, these sums have 0.88 states per eV and atom at the Fermi level.", "The resistivity times λ is 8.28 × 10⁻¹⁶ Ω m² along c, 9.28 along a and 10.7 along b, with a harmonic mean of 9.31."]}, "run_times": {"this_property": ["r²SCAN single point with band energies (6 atoms, 384 k-points, bands at 132 k-points): 17 s on 4 vCPUs (Intel Xeon).", "r²SCAN single point with band energies, 4 runs (6 atoms, 384 k-points): from 7 s (bands at 336 k-points) to 14 s (bands at 822 k-points) on 16 vCPUs (Intel Xeon), summing to 40 s.", "BoltzTraP2, band interpolation and Boltzmann transport, 3 runs (6 atoms, 6 bands): from 5 s (132 irreducible k-points) to 8 s (822 irreducible k-points) on 4 vCPUs (Intel Xeon), summing to 19 s.", "Together these used 13 vCPU-minutes."]}}